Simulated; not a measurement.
{"formula": "RbNaLiP", "space_group": "R3m", "property": "relaxed structure and formation energy", "method": {"name": "r²SCAN+rVV10", "program": "dft"}, "notes": ["A learned potential took the relaxation's first steps, and DFT finished it. No distortion of lower symmetry was looked for, except any that an order of spins or orbitals brings, so the crystal may be unstable against one.", "The hull is built from a list of measured and predicted phases of these elements, in the same method. Most of those were relaxed by a learned potential and then loosely by DFT, which in a few left the potential's cell as it was.", "Our list of phases has no other structure of this formula, so none was compared."], "caution": "Some of these results are doubtful; see the notes after them.", "structure": {"cell": {"a": 4.614, "c": 18.267}, "sites": [["Rb", "3a", 0, 0, 0], ["Na", "3a", 0, 0, 0.1815], ["Li", "3a", 0, 0, 0.4629], ["P", "3a", 0, 0, 0.7972]], "relaxed_in": "r²SCAN+rVV10", "before_relaxation": {"source": "a calculated one from the Alexandria database", "space_group": "R3m", "cell": {"a": 4.64, "c": 18.662}, "sites": [["Rb", "3a", 0, 0, 0], ["Na", "3a", 0, 0, 0.181], ["Li", "3a", 0, 0, 0.4617], ["P", "3a", 0, 0, 0.796]]}}, "values": {"formation_energy_eV_per_atom": -0.476, "energy_above_hull_meV_per_atom": 58, "cohesive_energy_eV_per_atom": 2.26, "band_gap_eV": 0.33, "gap_is_direct": false, "least_direct_gap_eV": 0.36, "density_g_per_cm3": 2.16, "volume_Å3_per_atom": 28.07, "magnetic_order": "none", "dimensions_of_bonding": 3, "is_polar": true, "nearest_neighbours_Å": {"Li–P": 2.66, "Na–P": 2.82, "Rb–Na": 3.32}, "neighbours": {"Rb": "4 Na (1 at 3.32 and 3 at 3.85 Å), 3 Li at 3.56 Å and 4 P (3 at 3.58 and 1 at 3.70 Å)", "Na": "3 P at 2.82 Å, 3 Li at 2.83 Å and 4 Rb (1 at 3.32 and 3 at 3.85 Å)", "Li": "3 P at 2.66 Å, 3 Na at 2.83 Å and 3 Rb at 3.56 Å", "P": "3 Li at 2.66 Å, 3 Na at 2.82 Å and 4 Rb (3 at 3.58 and 1 at 3.70 Å)"}, "lowest_mixture_of_other_formulas": [{"formula": "RbLi2P", "space_group": "Pmmn", "share_of_atoms": 0.5, "formation_energy_eV_per_atom": -0.65, "structure_is_from": "Alexandria"}, {"formula": "Na3P", "space_group": "P6_3/mmc", "share_of_atoms": 0.25, "formation_energy_eV_per_atom": -0.464, "structure_is_from": "the Materials Project"}, {"formula": "Rb2NaP", "space_group": "P6_3/mmc", "share_of_atoms": 0.25, "formation_energy_eV_per_atom": -0.372, "structure_is_from": "Alexandria"}], "energy_above_that_mixture_meV_per_atom": 58}, "notes_on_the_results": {"notes": ["With a gap as narrow as this crystal's, r²SCAN+rVV10 can put the wrong valley lowest, as it does in Ge.", "Through its 3 P, Na shares edges with 3 Li, and corners with 6 Na (Na–P–Na 110°) and 3 Li. Through its 3 P, Li shares edges with 3 Na, and corners with 3 Na and 6 Li (Li–P–Li 120°). That count leaves out Rb.", "The formation energy is relative to bcc Rb, bcc Na, bcc Li and black P (measured enthalpies usually start from red P or else from white P, which lies higher).", "No moments survive from a start with parallel spins.", "The band gap is indirect, from the zone-boundary point k = (0, 0, 1.5) to Γ. The least direct gap lies at Γ. Here k is in the reciprocal axes of the conventional cell.", "In r²SCAN+rVV10, a gap as narrow as this crystal's is often half the real one, or less."], "on_the_method": {"known_error": "On compounds with a large volume per atom in our tests, it missed measured formation enthalpies by 0.06 eV per atom and volumes by 1.7% on average. Its competing phases and elements may have used any of our builds. Put on one zero, their energies agreed within 0.13 meV per atom in nine of ten, but about one magnetic run in fifty ended in another state."}}, "run_times": {"relaxation_and_ground_state": ["The learned potential PET-MAD, first guess at the structure, which DFT may not use (4 atoms): 17 s on 4 vCPUs (AMD EPYC).", "r²SCAN+rVV10 single point, 4 runs (4 atoms): from 4 s (108 k-points, light settings) to 11 s (320 k-points) on 4 vCPUs (Intel Xeon), summing to 29 s.", "r²SCAN+rVV10 relaxation (4 atoms, 196 k-points, 5 steps): 16 s on 4 vCPUs (Intel Xeon).", "r²SCAN+rVV10 single point with band energies, 3 runs (4 atoms, 196 k-points): from 5 s (bands at 13 k-points) to 10 s (bands at 151 k-points) on 4 vCPUs (Intel Xeon), summing to 20 s.", "Together these used 5.5 vCPU-minutes."]}}